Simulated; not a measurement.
{"formula": "MgRu2P2", "space_group": "I4/mmm", "property": "optical response and colour of a metal", "method": {"name": "r²SCAN", "program": "dft", "known_error": "In our tests on 21 metals, its reflectance near 633 nm missed the measured one by 4 percentage points in the median, but by 19 to 28 in copper, TiN and AuAl₂, and in an earlier test by 38 in VN."}, "notes": ["The spectrum is that of independent particles, without local fields or spin–orbit coupling. The free electrons' damping isn't calculated, but taken as 0.1 eV. The transitions between bands are smeared by 0.1 eV, and their lifetimes, which would smooth peaks and dips, are left out.", "A reflectance is a flat surface's at normal incidence, and the colour is that of its mirror reflection in daylight. They and ε are means over polarisations. The film is free-standing and has that mean ε, and the sunlight is AM1.5G. The sphere is far smaller than the wavelength, and a value for a range is a mean over photon energy. The dip is the lowest clear local minimum from 390 to 750 nm, and its place is only rough.", "The lowest plasmon is taken as the first energy at which ε₁ rises through zero with an ε₂ under 2, or under 5 if that zero is sharp. The strongest peak of energy loss can lie far higher. Over 8 eV ε₁ often grazes zero, so the plasmon can be many eV wide, and another zero could have counted. Its energy hasn't been tested against measurement."], "structure": {"cell": {"a": 4.05, "c": 9.011}, "sites": [["Mg", "2a", 0, 0, 0], ["Ru", "4d", 0, 0.5, 0.25], ["P", "4e", 0, 0, 0.3749]], "relaxed_in": "r²SCAN", "starting_structure": "a calculated one from the Alexandria database"}, "values": {"unscreened_plasma_energy_of_free_electrons_eV": 4.16, "least_unscreened_plasma_energy_over_polarisations_eV": 4.08, "polarisation_of_plasmon_and_onset": "none, as they are those of the mean ε", "lowest_plasmon_eV": 22.84, "interband_onset_eV": null, "reflectance_percent": {"450 nm": 45, "550 nm": 41, "633 nm": 40, "650 nm": 40}, "permittivity_at_633_nm": {"ε1": 7.1, "ε2": 12}, "dip_in_reflectance": {"wavelength_nm": 720, "reflectance_percent": 38}, "interband_ε2": {"0.5 eV": 30, "0.75 eV": 15, "1 eV": 14, "1.25 eV": 14, "1.5 eV": 13, "2 eV": 12, "3 eV": 12, "5 eV": 11}, "colour_CIELAB": {"L*": 70, "a*": -1, "b*": -3, "C*": 3}, "sunlight_absorbed_by_an_opaque_piece_percent": 53, "daylight_through_a_10_nm_film_percent": 33, "width_of_hyperbolic_range_eV": 0.0, "absorption_of_a_small_sphere_in_water_um2_per_um3": {"400 to 700 nm": 14, "700 to 1350 nm": 8.3}, "mean_interband_ε2_from_800_to_2500_nm": 16}, "ground_state": {"method": "r²SCAN", "program": "dft", "energy_above_hull_meV_per_atom": 0, "magnetic_order": "none"}, "notes_on_the_results": {"notes": ["The free electrons' plasma energy is 4.16 eV (4.1 across c and 4.3 along c). The mean ε₁ first rises through zero at 1.06 eV, but with an ε₂ of 16 that is too damped to count as a plasmon. The lowest zero that is sharp, or has little loss, is the plasmon at 22.84 eV.", "Up to 8 eV, the mean ε₂ of the transitions between bands has local peaks of 36 at 0.4 eV, 15 at 2.8 eV and 13 at 5.3 eV. It is already over 1 at 0.3 eV, the lowest energy that is looked at, so no onset is given. A clear window, in which it stays under 1 just above the plasmon, is looked for only where the plasmon lies under 5 eV.", "At 633 nm, depending on the polarisation, it reflects 38% across c and 44% along c, a contrast of 6 points.", "Between 0.5 and 5 eV, a small sphere of it in water absorbs with its most prominent peak at 2.96 eV, where its cross-section for each volume is 23 μm² per μm³ and ε is 0.59 + 4.8i for the polarisation that absorbs most. By 5 eV that cross-section has risen further, to 31. The sphere's plasmon needs ε₁ near −3.5 and a small ε₂.", "From 5.32 eV to 6.94 eV, ε₁ is negative for one polarisation and positive for another, and that is the widest of several such stretches. But to count as hyperbolic it has to be larger in size than ε₂ in both, and no such range is 0.05 eV wide. Within that stretch it comes nearest at 5.48 eV, where ε is −2.1 + 11i across c and 6.6 + 12i along c."]}, "run_times": {"this_property": ["r²SCAN single point with independent-particle optics (5 atoms, 864 k-points, 34 empty bands, k·p interpolation between the k-points): 1.9 min on 4 vCPUs (AMD EPYC)."]}}